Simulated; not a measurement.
{"formula": "CoGa2O4", "space_group": "P4_122", "property": "magnetic ground state among collinear orders", "method": {"name": "r²SCAN+U (U = 2.3 eV on Co)", "program": "dft", "known_error": "On oxides and halides with a U in our tests, it told rightly whether a magnet has a net moment or is an antiferromagnet in 158 of 184, missed measured ordered moments by 0.3 μB on average, and gave an order to 10 of 11 that really have none. Its competing phases and elements may have used any of our builds. Put on one zero, their energies agreed within 0.13 meV per atom in nine of ten, but about one magnetic run in fifty ended in another state."}, "notes": ["The moments are spins alone, and a site's is that within a sphere whose radius is about 0.4 of its atom's shortest bond.", "A label such as O1 counts that element's sites, in the structure's order.", "In our tests on oxides, the gap in r²SCAN with a U missed measured ones by 0.5 eV on average, and was about as often too wide as too narrow."], "caution": "Some of these results are doubtful; see the notes after them.", "values": {"magnetic_order": "antiferromagnetic", "kind_of_order_is_decided_in_this_method": true, "net_moment_μB_per_formula_unit": 0.0, "site_moments_μB": {"Co": [2.59, -2.59], "O1": [0.07, -0.07, 0.0], "O2": [0.03, -0.03]}, "list_of_orders": [{"order": "the ground state's order (spins opposed in half of the Co–Co pairs at 2.89 Å and 1/3 at 5.13 Å)", "energy_meV_per_magnetic_atom": -4.6}, {"order": "spins opposed in all of the Co–Co pairs at 2.89 Å and 1/3 at 5.13 Å", "energy_meV_per_magnetic_atom": -3.8}, {"order": "spins opposed in all of the Co–Co pairs at 2.89 Å and half at 5.13 Å", "energy_meV_per_magnetic_atom": -2.3}, {"order": "spins opposed in none of the Co–Co pairs at 2.89 Å and all at 5.13 Å", "energy_meV_per_magnetic_atom": -2.3}, {"order": "parallel spins", "energy_meV_per_magnetic_atom": 0}]}, "structure": {"cell": {"a": 5.898, "c": 8.257}, "sites": [["Co", "4a", 0, 0.2418, 0], ["Ga", "4b", 0.5, 0.2431, 0], ["Ga", "4c", 0.2567, 0.2567, 0.375], ["O", "8d", 0.0084, 0.2631, 0.748], ["O", "8d", 0.2619, 0.4858, 0.9895]], "relaxed_in": "r²SCAN+U (U = 2.3 eV on Co)", "starting_structure": "a calculated one from the Open Quantum Materials Database"}, "ground_state": {"method": "r²SCAN+U", "program": "dft", "energy_above_hull_meV_per_atom": 14}, "notes_on_the_results": {"notes": ["By their coarse meshes of k-points, the list's energies can be several meV off.", "The crystal lies 14 meV per atom above another structure of this formula, one from the Materials Project in space group Fd-3m.", "Spins are opposed in half of the Co–Co pairs at 2.89 Å. The spins form (110) layers 2.2 Å apart, two up and two down.", "This is the lowest state found from ten collinear starts. The list's distances and energies, per Co, are from rougher runs with fewer k-points, on the structure relaxed from parallel spins. With the two compared states relaxed and with the full k-points, this state lies 5.1 meV per Co below parallel spins. The list leaves out further states, from −1.6 up.", "The electrons with a U may settle in several states, and this is the lowest that a search found in this cell. The orbitals with a U have less symmetry than the starting structure, and the atoms were free to follow."]}}